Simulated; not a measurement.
{"formula": "Sm3Au3Sb4", "space_group": "I-43d", "property": "band gap", "method": {"name": "HSE06, without phonons or spin–orbit coupling, but for the values that name the coupling", "program": "our DFT code", "known_error": "In our tests on six semiconductors with 4f electrons in the core, HSE06's gap was narrower than the measured one, mostly an edge of absorption, by 0.35 eV on average and by up to 0.6."}, "notes": ["HSE06's band edges were sought on its k-mesh, at points where the ground state's bands lie at or near their edges, and where its own levels pointed to a narrower gap. So a place that symmetry doesn't fix is usually taken from those bands, and is only rough.", "Real 4f levels can lie within the gap, and absorb light below it.", "Coordinates of k are in the reciprocal axes of the conventional cell.", "The remaining notes are on the crystal's structure and ground state.", "Sm is calculated as trivalent, with its 4f electrons held in the core, so their moment and levels are left out. Its PAW file is pslibrary's, regenerated with an added f projector that was set by agreement with VASP.", "Sm's empty 4f level may really lie below the conduction band, and narrow the gap.", "The ground state's values with spin–orbit coupling are our DFT code's without it, plus the changes that VASP finds in r²SCAN, since our DFT code can't add it with our PAW files that hold 4f electrons in the core."], "values": {"band_gap_eV": 0.91, "gap_type": "indirect", "valence_top_at": "near k = (0.29, 0.29, 0)", "conduction_bottom_at": "Γ", "least_direct_gap_eV": 1.09, "least_direct_gap_at": "Γ", "band_gap_with_spin_orbit_eV": 0.81, "least_direct_gap_with_spin_orbit_eV": 0.96}, "structure": {"cell": {"a": 9.947}, "sites": [["Sm", "12a", 0.375, 0, 0.25], ["Au", "12b", 0.875, 0, 0.25], ["Sb", "16c", 0.0866, 0.0866, 0.0866]], "relaxed_in": "r²SCAN+rVV10", "starting_structure": "a calculated one from the Materials Project"}, "ground_state": {"method": "r²SCAN+rVV10", "program": "our DFT code", "energy_above_hull_meV_per_atom": 0, "band_gap_eV": 0.74, "band_gap_with_spin_orbit_eV": 0.64, "magnetic_order_without_4f_moments": "none"}, "notes_on_the_results": {"notes": ["At their nearest, the two edges' k-points lie 0.26 Å⁻¹ apart.", "The gap with spin–orbit coupling is HSE06's, less the 0.10 eV that the coupling takes from the gap in VASP's r²SCAN on this structure. That is only an estimate. The least direct gap with it is estimated in the same way. The coupling can't be added in our DFT code, since our PAW files with 4f electrons in the core are only scalar-relativistic."]}, "run_times": {"this_property": ["Our DFT code, HSE06 single point with band energies (20 atoms, 32 k-points, bands at 1 k-point): 3.6 min on 16 vCPUs (AMD EPYC)."]}}